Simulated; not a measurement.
{"formula": "Y2IrCu", "space_group": "Fm-3m", "property": "relaxed structure and formation energy", "method": {"name": "r²SCAN", "program": "dft", "known_error": "On alloys and other crystals with few anions or none in our tests, it missed measured formation enthalpies by 0.05 eV per atom and volumes by 1.5% on average. Its competing phases and elements may have used any of our builds. Put on one zero, their energies agreed within 0.13 meV per atom in nine of ten, but about one magnetic run in fifty ended in another state."}, "notes": ["A learned potential took the relaxation's first steps, and DFT finished it. No distortion of lower symmetry was looked for, except any that an order of spins or orbitals brings, so the crystal may be unstable against one.", "The values with spin–orbit coupling rest on a further run, with no atom moved. All the others leave it out.", "The hull is built from a list of measured and predicted phases of these elements, in the same method. Most of those were relaxed by a learned potential and then loosely by DFT, which in a few left the potential's cell as it was.", "In our tests the cohesive energies of 22 transition metals missed by 0.4 eV per atom on average, and a compound carries its elements' errors in proportion.", "The states at the Fermi level are averaged over about 0.1 eV.", "The formation energy is relative to hcp Y (ferromagnetic in r²SCAN, unlike the real metal; the moments lower that metal by about 40 meV per Y atom), fcc Ir and fcc Cu.", "The relaxed crystal is itself among the listed phases, one from the Materials Project."], "structure": {"cell": {"a": 6.867}, "sites": [["Y", "8c", 0.25, 0.25, 0.25], ["Ir", "4a", 0, 0, 0], ["Cu", "4b", 0.5, 0.5, 0.5]], "relaxed_in": "r²SCAN", "before_relaxation": {"source": "a calculated one from the Materials Project", "space_group": "Fm-3m", "cell": {"a": 6.917}, "sites": [["Y", "8c", 0.25, 0.25, 0.25], ["Ir", "4a", 0, 0, 0], ["Cu", "4b", 0.5, 0.5, 0.5]]}}, "values": {"formation_energy_eV_per_atom": -0.605, "energy_above_hull_meV_per_atom": 31, "cohesive_energy_eV_per_atom": 5.42, "band_gap_eV": 0.0, "states_at_fermi_level_per_eV_per_atom": 0.57, "unenhanced_sommerfeld_coefficient_mJ_per_K2_per_mol_of_atoms": 1.35, "density_g_per_cm3": 8.89, "volume_Å3_per_atom": 20.24, "magnetic_order": "none", "formation_energy_with_spin_orbit_eV_per_atom": -0.596, "band_gap_with_spin_orbit_eV": 0.0, "states_at_fermi_level_with_spin_orbit_per_eV_per_atom": 0.55, "dimensions_of_bonding": 3, "is_polar": false, "nearest_neighbours_Å": {"Y–Cu": 2.97, "Y–Ir": 2.97}, "neighbours": {"Y": "4 Ir at 2.97 Å, 4 Cu at 2.97 Å and 6 Y at 3.43 Å", "Ir": "8 Y at 2.97 Å and 6 Cu at 3.43 Å", "Cu": "8 Y at 2.97 Å and 6 Ir at 3.43 Å"}, "lowest_mixture_of_other_formulas": [{"formula": "Y5Ir3", "space_group": "P4/ncc", "share_of_atoms": 0.667, "formation_energy_eV_per_atom": -0.832, "structure_is_from": "the Materials Project"}, {"formula": "YCu2", "space_group": "Imma", "share_of_atoms": 0.167, "formation_energy_eV_per_atom": -0.244, "structure_is_from": "the Materials Project"}, {"formula": "YCu5", "space_group": "P6/mmm", "share_of_atoms": 0.167, "formation_energy_eV_per_atom": -0.194, "structure_is_from": "the Materials Project"}], "energy_above_that_mixture_meV_per_atom": 22}, "notes_on_the_results": {"notes": ["The crystal lies 31 meV per atom above another structure of this formula, one from Alexandria in space group P2_1/m. That structure has a formation energy of −0.636 eV per atom and 21.4 Å³ per atom, and is listed with 8 atoms in its primitive cell. On its own mesh of k-points, that structure's gap is zero in r²SCAN.", "No lower state came from starting with parallel or opposed spins."]}, "run_times": {"relaxation_and_ground_state": ["The learned potential PET-MAD, first guess at the structure, which DFT may not use (4 atoms): 13 s on 4 vCPUs (AMD EPYC).", "r²SCAN single point, 8 runs: from 6 s (4 atoms, 432 k-points, light settings) to 20 s (8 atoms, 256 k-points, spin-polarised, light settings) on 4 vCPUs (Intel Xeon), summing to 81 s.", "r²SCAN relaxation, 2 runs (4 atoms, 4 steps): 9 s (8×8×8 k-mesh) and 23 s (14×14×14 k-mesh) on 4 vCPUs (Intel Xeon).", "r²SCAN single point with band energies (4 atoms, 8×8×8 k-mesh, bands at 108 k-points): 12 s on 4 vCPUs (Intel Xeon).", "r²SCAN single point with density of states (4 atoms, 12×12×12 k-mesh): 16 s on 4 vCPUs (Intel Xeon).", "r²SCAN+SOC single point with density of states (4 atoms, 12×12×12 k-mesh): 6 s on 16 vCPUs (AMD EPYC).", "Together these used 12 vCPU-minutes."]}}